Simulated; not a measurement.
{"formula": "K3YSi2O7", "space_group": "P6_3/mmc", "property": "effective masses", "method": {"name": "r²SCAN without spin–orbit coupling or phonons, as the bare bands' conductivity masses, averaged over each edge's carriers at 300 K", "program": "The DFT code and BoltzTraP2 26.3.1", "known_error": "In our tests against HSE06 with spin–orbit coupling, r²SCAN's mean masses were 8% off for the electrons of 12 semiconductors and 13% off for the holes of nine, which were mostly too light."}, "notes": ["A carrier's mass is the harmonic mean over directions.", "The distance to the next band is the least at one k-point, among the states within 0.1 eV of the edge.", "Values are capped at 50 mₑ. A heavier mass is only rough, and the interpolation's noise can make it far too light.", "The remaining notes are on the crystal's structure and ground state.", "The gap in r²SCAN is typically 20 to 30% too narrow, by our tests."], "values": {"electron_mass_mₑ": 0.62, "electron_masses_by_direction_mₑ": {"in the ab plane": 0.65, "along c": 0.57}, "electron_density_of_states_mass_mₑ": 0.61, "effective_density_of_conduction_states_at_300_K_per_cm3": 1.2e+19, "conduction_bottom_at": "Γ", "distance_to_the_next_conduction_band_eV": 0.44, "hole_mass_mₑ": 2.2, "hole_masses_by_direction_mₑ": {"in the ab plane": 1.5, "along c": "over 50"}, "hole_density_of_states_mass_mₑ": 3.8, "effective_density_of_valence_states_at_300_K_per_cm3": 1.9e+20, "valence_top_at": "Γ", "distance_to_the_next_valence_band_eV": 0.0}, "structure": {"cell": {"a": 5.775, "c": 14.102}, "sites": [["K", "2b", 0, 0, 0.25], ["K", "4f", "1/3", "2/3", 0.5882], ["Y", "2a", 0, 0, 0], ["Si", "4f", "1/3", "2/3", 0.133], ["O", "2c", "1/3", "2/3", 0.25], ["O", "12k", 0.1795, 0.359, 0.0965]], "relaxed_in": "r²SCAN", "starting_structure": "a calculated one from the Materials Cloud three-dimensional crystals database, as copied in the data set Massive Atomic Diversity"}, "ground_state": {"method": "r²SCAN", "program": "dft", "energy_above_hull_meV_per_atom": 0, "magnetic_order": "none"}, "notes_on_the_results": {"notes": ["Holes, whose edge lies at Γ: 1.50 mₑ in the ab plane and 450 along c, with a harmonic mean of 2.25. Their density-of-states mass, with all bands and valleys, is 3.82 mₑ. At the edge's own wavevector, the next band lies 0.01 eV lower. Among the states within 0.1 eV of the edge, that vertical distance falls to zero."]}, "run_times": {"this_property": ["r²SCAN single point with band energies (26 atoms, 32 k-points, bands at 16 k-points): 31 s on 4 vCPUs (AMD EPYC).", "r²SCAN single point with band energies, 5 runs (26 atoms, 32 k-points): from 9 s (bands at 20 k-points) to 29 s (bands at 320 k-points) on 16 vCPUs (AMD EPYC), summing to 91 s.", "BoltzTraP2, band interpolation and Boltzmann transport (26 atoms, 10 bands, 118 irreducible k-points): 8 s on 4 vCPUs (AMD EPYC).", "Together these used 27 vCPU-minutes."]}}